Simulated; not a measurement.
{"formula": "Fe3Sn2", "space_group": "R-3m", "property": "sound speeds, the Debye temperature, and rough estimates of the thermal conductivity", "method": {"name": "Christoffel's equation for sound, starting from the crystal as relaxed in optB86b-vdW", "program": "VASP 6.6.1", "run_in": "optB86b-vdW", "by_quantity": ["Debye temperature, longitudinal speed of sound, transverse speed of sound: optB86b-vdW, from the elastic constants"], "in_general": "The elastic constants, from strained cells in the ground state's own method, give the speeds and the Debye temperature. Cahill's model gives the conductivity of a glass, and Slack's formula a rough one for the crystal, with no scattering calculated and the anharmonicity guessed from Poisson's ratio. In our test on 51 measured crystals, with r²SCAN's elastic constants, Slack's was typically off by a factor of 2.6, either way. The ground state's own program gives the stresses. Our own scripts fit the elastic constants to them, and apply the published formulas."}, "caution": "Some of these results are doubtful; see the notes after them.", "values": {"longitudinal_sound_speed_of_a_polycrystal_in_km/s": 4.78, "shear_sound_speed_of_a_polycrystal_in_km/s": 2.68, "Debye_mean_of_the_sound_speeds_in_km/s": 2.98, "highest_sound_speed_in_any_direction_in_km/s": 5.06, "lowest_sound_speed_in_any_direction_in_km/s": 2.42, "acoustic_impedance_of_a_polycrystal_in_MRayl": 40.7, "Debye_temperature_from_the_elastic_constants_in_K": 353, "least_lattice_thermal_conductivity_at_300_K_by_Cahill's_model_in_W/(m_K)": 0.82, "lattice_thermal_conductivity_at_300_K_by_Slack's_formula_in_W/(m_K)": null}, "structure": {"cell": {"a": 5.286, "c": 19.587}, "sites": [["Fe", "18h", 0.1597, 0.8403, 0.4472], ["Sn", "6c", 0, 0, 0.1044], ["Sn", "6c", 0, 0, 0.3307]], "relaxed_in": "optB86b-vdW", "starting_structure": "a calculated one from the Materials Project"}, "notes_on_the_results": {"notes": ["Sound, from the elastic constants by VASP's optB86b-vdW: in a polycrystal 4.78 km/s lengthwise and 2.68 in shear, from a bulk modulus of 113 GPa, a shear modulus of 61.2 GPa and a density of 8.51 g/cm³. Its acoustic impedance is 40.7 MRayl.", "The three waves' speeds in km/s are 5.02, 2.82 and 2.42 along a; 4.65, 2.63 and 2.63 along c. Over all directions they range from 2.42 to 5.06.", "Debye temperature: 353 K, from a mean speed of 2.98 km/s, which is over the single crystal's directions and weights the slowest waves most.", "Cahill's model gives 0.82 W/(m K) at 300 K for the conductivity that its lattice would have as a glass, which is roughly the least that it could have.", "In optB86b-vdW it is a metal, whose electrons carry and scatter heat, so Slack's estimate is left out.", "A strain moves atoms by up to 0.06 Å, so a constant may depend on the strain's size."]}, "run_times": {"this_calculation": ["The learned potential PET-OMat, finite-difference Hessian to precondition DFT's relaxation, 5 runs (10 atoms): 10 s each on 4 vCPUs (Intel Xeon), summing to 50 s.", "VASP, optB86b-vdW relaxation in a fixed cell for the elastic constants, 5 runs (10 atoms, 11×11×11 k-mesh, spin-polarised): from 13 min (2 steps) to 7.5 h (8 steps) on 16 vCPUs (AMD EPYC), summing to 19 h.", "VASP, optB86b-vdW single point for the elastic constants (10 atoms, 11×11×11 k-mesh, spin-polarised): 12 min on 16 vCPUs (Intel Xeon).", "Together these used 314 vCPU-hours."]}}